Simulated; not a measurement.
{"formula": "C8H13ClN2O4Pd", "space_group": "P2_1/m", "property": "relaxed structure and formation energy", "method": {"name": "r²SCAN+rVV10", "program": "dft", "known_error": "On molecular and organic crystals with hydrogen in our tests, none with a Hubbard U, it put 14 formation energies 0.1 eV per atom below their measured enthalpies, and made volumes 5% too small, on average. Its competing phases and elements may have used any of our builds. Put on one zero, their energies agreed within 0.13 meV per atom in nine of ten, but about one magnetic run in fifty ended in another state."}, "notes": ["The hull is built from a list of measured and predicted phases of these elements, in the same method. Most of those were relaxed by a learned potential and then loosely by DFT, which in a few left the potential's cell as it was.", "In our tests the cohesive energies of 22 transition metals missed by 0.4 eV per atom on average, and a compound carries its elements' errors in proportion.", "The formation energy leaves out zero-point energy, which matters with so much hydrogen.", "The cohesive energy is relative to free atoms, and not to free molecules.", "An organic compound can lie far above the hull and still keep, since its bonds change only over high barriers.", "The groups are judged by their atoms' distances, and leave out bonds to metals.", "A label such as H1 counts that element's sites, in the structure's order.", "The formation energy is relative to N₂ molecules, H₂ molecules, fcc Pd (ferromagnetic in r²SCAN+rVV10, unlike the real metal; the moments lower that metal by about 10 meV per Pd atom), graphite, O₂ molecules and Cl₂ molecules.", "Our list of phases has no other structure of this formula, so none was compared.", "In a crystal of molecules, the gap in r²SCAN+rVV10 was typically 35 to 45% narrower than by G₀W₀ in our tests."], "values": {"formation_energy_eV_per_atom": -0.076, "energy_above_hull_meV_per_atom": 542, "cohesive_energy_eV_per_atom": 4.17, "band_gap_eV": 4.14, "gap_is_direct": false, "least_direct_gap_eV": 4.16, "density_g_per_cm3": 1.89, "volume_Å3_per_atom": 10.38, "magnetic_order": "none", "covalent_groups_of_non_metals_per_formula_unit": {"C2H3N": 2, "C4H7": 1, "ClO4": 1}, "dimensions_of_bonding": 0, "is_polar": false, "nearest_neighbours_Å": {"H–C": 1.08, "N–C": 1.15, "C–C": 1.42, "O–Cl": 1.45, "N–Pd": 2.05}, "neighbours": {"N": "1 C at 1.15 Å and 1 Pd at 2.05 Å (C–N–Pd 174°)", "H1, H2, H3, H4, H5, H6 and H7": "1 C at 1.08 to 1.09 Å", "Pd": "2 N at 2.05 Å and 3 C (2 at 2.11 and 1 at 2.14 Å)", "C1 and C5": "3 H at 1.09 Å and 1 C at 1.44 to 1.49 Å", "C2": "3 C (2 at 1.42 and 1 at 1.49 Å) and 1 Pd at 2.14 Å", "C3": "1 N at 1.15 Å and 1 C at 1.44 Å (N–C–C 179°)", "C4": "2 H at 1.08 and 1.09 Å (117° apart), 1 C at 1.42 Å and 1 Pd at 2.11 Å (C–C–Pd 72°)", "O1, O2 and O3": "1 Cl at 1.45 Å", "Cl": "4 O at 1.45 Å"}, "lowest_mixture_of_other_formulas": [{"formula": "(NH4)2CO3·H2O", "space_group": "Pnma", "share_of_atoms": 0.293, "formation_energy_eV_per_atom": -0.855, "structure_is_from": "OQMD"}, {"formula": "C", "share_of_atoms": 0.259}, {"formula": "H2O", "space_group": "R-3", "share_of_atoms": 0.207, "formation_energy_eV_per_atom": -1.067, "structure_is_from": "the Materials Project"}, {"formula": "NH4Cl", "space_group": "P-43m", "share_of_atoms": 0.207, "formation_energy_eV_per_atom": -0.706, "structure_is_from": "the Materials Project"}, {"formula": "Pd", "share_of_atoms": 0.035}], "energy_above_that_mixture_meV_per_atom": 542}, "structure": {"cell": {"a": 7.194, "b": 10.388, "c": 8.102, "beta": 96.28}, "sites": [["N", "4f", 0.0824, 0.1088, 0.2176], ["H", "2e", 0.4138, 0.25, 0.4594], ["H", "4f", 0.077, 0.6322, 0.3936], ["H", "4f", 0.1948, 0.646, 0.0534], ["H", "4f", 0.2429, 0.5441, 0.5434], ["H", "4f", 0.3032, 0.5207, 0.949], ["H", "4f", 0.4067, 0.5762, 0.147], ["H", "4f", 0.5005, 0.6647, 0.7053], ["Pd", "2e", 0.9532, 0.25, 0.3397], ["C", "2e", 0.5206, 0.25, 0.3729], ["C", "2e", 0.7095, 0.25, 0.4699], ["C", "4f", 0.1676, 0.0356, 0.1506], ["C", "4f", 0.1858, 0.6356, 0.4977], ["C", "4f", 0.2752, 0.5572, 0.0702], ["O", "2e", 0.073, 0.25, 0.8441], ["O", "2e", 0.3858, 0.25, 0.9715], ["O", "4f", 0.3069, 0.1358, 0.7205], ["Cl", "2e", 0.2682, 0.25, 0.8146]], "relaxed_in": "r²SCAN+rVV10", "before_relaxation": {"source": "a measured one from the Crystallography Open Database", "space_group": "P2_1/m", "cell": {"a": 7.376, "b": 10.46, "c": 8.359, "beta": 95.84}, "sites": [["N", "4f", 0.0929, 0.1077, 0.2201], ["H", "2e", 0.4409, 0.25, 0.4345], ["H", "4f", 0.0989, 0.6381, 0.424], ["H", "4f", 0.2015, 0.6382, 0.0608], ["H", "4f", 0.2456, 0.5505, 0.5408], ["H", "4f", 0.294, 0.5291, 0.9694], ["H", "4f", 0.3857, 0.5781, 0.1355], ["H", "4f", 0.4843, 0.6804, 0.7181], ["Pd", "2e", 0.9608, 0.25, 0.3373], ["C", "2e", 0.5353, 0.25, 0.3645], ["C", "2e", 0.7191, 0.25, 0.4599], ["C", "4f", 0.1712, 0.0342, 0.1555], ["C", "4f", 0.1811, 0.6371, 0.5085], ["C", "4f", 0.2716, 0.5609, 0.0733], ["O", "2e", 0.0779, 0.25, 0.8363], ["O", "2e", 0.3782, 0.25, 0.9598], ["O", "4f", 0.3048, 0.1387, 0.7188], ["Cl", "2e", 0.266, 0.25, 0.8085]]}}, "measured": ["Measured at 150 K: a = 7.376 Å, b = 10.460 Å, c = 8.359 Å and β = 95.84° (Tauchman et al., Dalton transactions, 2011; COD 7017377). The relaxed volume is 6.2% smaller. In the measured cell, the relaxed fractional coordinates put every atom but H within 0.14 Å of its measured place, and every H within 0.31 Å. A measured place of H is often rough, above all where it was found with X-rays, which hardly see H and put it too near the atom that it is bonded to."], "notes_on_the_results": {"notes": ["DFT reaches this structure both by itself and after a learned potential has taken the relaxation's first steps. No distortion of lower symmetry was looked for, except any that an order of spins or orbitals brings, so the crystal may be unstable against one.", "Its volume ends 6% smaller than in the measured structure from which it began. The calculation leaves out thermal and zero-point expansion.", "The strongest bonds, judged by their lengths, form separate PdC₈N₂H₁₃ and ClO₄ groups, and the shortest contact between those is H–H at 2.16 Å. That joins two of one kind of part, and not parts of different kinds. Between atoms other than H it is C–O at 3.17 Å.", "No moments survive from a start with parallel spins.", "The band gap is indirect, from the zone-boundary point k = (0.5, 0, 0) to the zone-boundary point k = (0, 0, 0.5). The least direct gap lies at the zone-boundary point k = (0.5, 0, −0.5). Here k is in the reciprocal axes of the conventional cell."]}, "run_times": {"relaxation_and_ground_state": ["The learned potential PET-MAD, first guess at the structure, which DFT may not use (58 atoms): 28 s on 4 vCPUs (AMD EPYC).", "r²SCAN+rVV10 single point, 2 runs (58 atoms, 16 k-points, spin-polarised): 16 to 17 s each on 16 vCPUs.", "r²SCAN+rVV10 relaxation, 4 runs (58 atoms): from 10 s (12 k-points, 5 steps) to 26 s (12 k-points, 12 steps) on 16 vCPUs (AMD EPYC), summing to 78 s.", "r²SCAN+rVV10 single point with band energies, 2 runs (58 atoms, 16 k-points): 18 s (bands at 52 k-points) and 26 s (bands at 69 k-points) on 16 vCPUs.", "Together these used 43 vCPU-minutes."]}}